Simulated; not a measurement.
{"formula": "Bi3TiSbO9", "space_group": "P2_1", "property": "relaxed structure and formation energy", "method": {"name": "r²SCAN", "program": "dft", "known_error": "On oxides and halides in our tests, it missed measured formation enthalpies by 0.07 eV per atom and volumes by 1% on average. Its competing phases and elements may have used any of our builds. Put on one zero, their energies agreed within 0.13 meV per atom in nine of ten, but about one magnetic run in fifty ended in another state."}, "notes": ["A learned potential took the relaxation's first steps, and DFT finished it. No distortion of lower symmetry was looked for, except any that an order of spins or orbitals brings, so the crystal may be unstable against one.", "The values with spin–orbit coupling rest on a further run, with no atom moved. All the others leave it out. In our tests on four compounds of Pb, formation energies lay 0.12 eV per atom below measured enthalpies on average without the coupling, and 0.03 below with it.", "The hull is built from a list of measured and predicted phases of these elements, in the same method. Most of those were relaxed by a learned potential and then loosely by DFT, which in a few left the potential's cell as it was.", "In our tests the cohesive energies of 22 transition metals missed by 0.4 eV per atom on average, and a compound carries its elements' errors in proportion.", "Without spin–orbit coupling, which lowers free atoms of Tl, Pb, Bi and Po, the cohesive energy is too high.", "A label such as Bi1 counts that element's sites, in the structure's order.", "Our list of phases has no other structure of this formula, so none was compared.", "With spin–orbit coupling a gap in r²SCAN is usually too narrow, so it needn't be nearer the real one than the gap without."], "structure": {"cell": {"a": 5.4, "b": 5.434, "c": 12.973, "beta": 101.4}, "sites": [["Bi", "2a", 0.0239, 0, 0.1008], ["Bi", "2a", 0.2469, 0.9896, 0.492], ["Bi", "2a", 0.4333, 0.008, 0.8992], ["Ti", "2a", 0.1602, 0.4402, 0.3179], ["Sb", "2a", 0.333, 0.4313, 0.6692], ["O", "2a", 0.0296, 0.2045, 0.632], ["O", "2a", 0.0315, 0.4368, 0.1838], ["O", "2a", 0.0887, 0.7047, 0.6287], ["O", "2a", 0.2401, 0.2324, 0.9987], ["O", "2a", 0.2579, 0.7311, 0.9997], ["O", "2a", 0.3252, 0.4037, 0.5105], ["O", "2a", 0.349, 0.4328, 0.8182], ["O", "2a", 0.3604, 0.1274, 0.333], ["O", "2a", 0.4618, 0.6231, 0.3266]], "relaxed_in": "r²SCAN", "before_relaxation": {"source": "a guess, made by putting other elements into another crystal's structure, and relaxing or resizing it with learned potentials", "space_group": "P2_1", "cell": {"a": 5.396, "b": 5.438, "c": 12.98, "beta": 101.48}, "sites": [["Bi", "2a", 0.0244, 0, 0.1015], ["Bi", "2a", 0.2466, 0.987, 0.4925], ["Bi", "2a", 0.4352, 0.0049, 0.8994], ["Ti", "2a", 0.161, 0.4381, 0.318], ["Sb", "2a", 0.3322, 0.4308, 0.6692], ["O", "2a", 0.0274, 0.2052, 0.6313], ["O", "2a", 0.0323, 0.4357, 0.184], ["O", "2a", 0.0891, 0.7059, 0.6281], ["O", "2a", 0.2422, 0.2323, 0.999], ["O", "2a", 0.257, 0.7309, 0.9992], ["O", "2a", 0.3244, 0.4029, 0.5104], ["O", "2a", 0.3486, 0.4365, 0.8181], ["O", "2a", 0.3592, 0.1257, 0.3332], ["O", "2a", 0.4627, 0.6215, 0.3264]]}}, "values": {"formation_energy_eV_per_atom": -1.837, "energy_above_hull_meV_per_atom": 5, "cohesive_energy_eV_per_atom": 4.67, "band_gap_eV": 3.4, "gap_is_direct": false, "least_direct_gap_eV": 3.44, "density_g_per_cm3": 8.37, "volume_Å3_per_atom": 13.33, "magnetic_order": "none", "formation_energy_with_spin_orbit_eV_per_atom": -1.729, "band_gap_with_spin_orbit_eV": 3.04, "least_direct_gap_with_spin_orbit_eV": 3.19, "dimensions_of_bonding": 3, "is_polar": true, "nearest_neighbours_Å": {"Ti–O": 1.74, "Sb–O": 1.92, "Bi–O": 2.19}, "neighbours": {"Bi1 and Bi3": "6 O at 2.19 to 2.60 Å", "Bi2": "8 O at 2.29 to 2.66 Å [1 more O at 3.12 Å]", "Ti": "6 O (5 at 1.74 to 2.07 and 1 at 2.49 Å) [TiO₆ octahedron, uneven bonds, angles 75 to 103°]", "Sb": "6 O at 1.92 to 2.06 Å [SbO₆ octahedron, angles 82 to 99°]", "O1 and O3": "1 Ti at 1.95 to 2.07 Å, 1 Sb at 1.99 to 2.03 Å (Ti–O–Sb 145°) and 2 Bi at 2.45 to 2.62 Å", "O2": "1 Ti at 1.74 Å and 2 Bi at 2.56 and 2.60 Å", "O4 and O5": "4 Bi at 2.19 to 2.49 Å", "O6": "1 Sb at 2.06 Å, 2 Bi at 2.29 and 2.36 Å and 1 Ti at 2.49 Å", "O7": "1 Sb at 1.92 Å and 2 Bi at 2.48 and 2.54 Å", "O8 and O9": "1 Sb at 1.97 to 2.00 Å, 1 Ti at 1.89 to 2.00 Å (Sb–O–Ti 153 to 155°) and 1 Bi at 2.39 to 2.66 Å"}, "shortest_distances_of_other_pairs_Å": {"Bi–Sb": 3.29, "Bi–Ti": 3.3, "Bi–Bi": 3.64, "Ti–Sb": 3.8}, "lowest_mixture_of_other_formulas": [{"formula": "Bi4Ti3O12", "space_group": "Aea2", "share_of_atoms": 0.452, "formation_energy_eV_per_atom": -2.29, "structure_is_from": "the Materials Project"}, {"formula": "BiSbO4", "space_group": "C2/c", "share_of_atoms": 0.286, "formation_energy_eV_per_atom": -1.516, "structure_is_from": "the Materials Project"}, {"formula": "Bi3SbO7", "space_group": "P-1", "share_of_atoms": 0.262, "formation_energy_eV_per_atom": -1.423, "structure_is_from": "the Materials Project"}], "energy_above_that_mixture_meV_per_atom": 5}, "notes_on_the_results": {"notes": ["Through their 6 O, Bi1 and Bi3 each share edges with 6 Bi, and corners with 2 Bi (Bi–O–Bi 114°), 1 Ti and 1 Sb. Through its 8 O, Bi2 shares faces with 1 Ti and 1 Sb, edges with 2 Bi, 2 Ti and 2 Sb, and corners with 2 Bi, 1 Ti and 1 Sb. Through its 6 O, Ti shares a face with 1 Bi, edges with 2 Bi, and corners with 3 Bi and 5 Sb. Through its 6 O, Sb shares a face with 1 Bi, edges with 2 Bi, and corners with 3 Bi and 5 Ti.", "The formation energy is relative to rhombohedral Bi, ω-Ti (lower in r²SCAN than its usual form), rhombohedral Sb and O₂ molecules.", "The relaxed crystal is itself among the listed phases, one built by analogy with a form of Bi₃TiNbO₉.", "No moments survive from a start with parallel spins.", "The band gap is indirect, from a point near k = (0.23, 0.3, −0.52) to a point near k = (0.01, 0.38, −0.47). At their nearest, the two edges' k-points lie 0.27 Å⁻¹ apart. The least direct gap lies at a point near k = (0.02, 0.39, −0.5). Here k is in the reciprocal axes of the conventional cell.", "Without spin–orbit coupling, a wide gap in r²SCAN of an oxide of Bi is typically within about 10% of the measured edge of absorption."]}, "run_times": {"relaxation_and_ground_state": ["The learned potential PET-MAD, first guess at the structure, which DFT may not use (28 atoms): 17 s on 4 vCPUs (AMD EPYC).", "r²SCAN single point, 2 runs (28 atoms): 24 s (30 k-points, spin-polarised) and 31 s (112 k-points) on 16 vCPUs (AMD EPYC).", "r²SCAN single point (28 atoms, 24 k-points): 28 s on 4 vCPUs (AMD EPYC).", "r²SCAN relaxation (28 atoms, 30 k-points, 10 steps): 37 s on 16 vCPUs (AMD EPYC).", "r²SCAN single point with band energies, 3 runs (28 atoms, 30 k-points): from 21 s (bands at 31 k-points) to 37 s (bands at 83 k-points) on 16 vCPUs (AMD EPYC), summing to 84 s.", "r²SCAN+SOC single point with band energies, 2 runs (28 atoms, 24 k-points): 43 s (bands at 15 k-points) and 43 s (with a search for the band edges over many further k-points) on 16 vCPUs (AMD EPYC).", "Together these used 73 vCPU-minutes."]}}